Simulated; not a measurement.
{"formula": "TlMnGaF6", "space_group": "P312", "property": "band gap", "method": {"name": "HSE06, without phonons or spin–orbit coupling, but for the values that name the coupling", "program": "dft", "known_error": "In our tests on 44 magnetic insulators of 3d metals, HSE06 missed the measured gap, mostly an edge of absorption, by 0.7 eV on average, and was usually too wide."}, "notes": ["The least direct gap is taken within one spin.", "HSE06's band edges were sought on its k-mesh, at points where the ground state's bands lie at or near their edges, and where its own levels pointed to a narrower gap. So a place that symmetry doesn't fix is usually taken from those bands, and is only rough.", "Excitations within a partly filled d shell can absorb light far below this gap.", "That is with the moments along c, and is only an estimate, since a magnet's band edges may be other states in the two methods.", "Coordinates of k are in the reciprocal axes of the conventional cell.", "The remaining notes are on the crystal's structure and ground state.", "r²SCAN+U can choose the wrong magnetic order, or give one to a crystal that really has none."], "caution": "The crystal's structure or ground state is in some doubt; see the notes after the results.", "values": {"band_gap_eV": 5.04, "gap_type": "indirect", "valence_top_at": "near k = (0.67, −0.33, 0.25)", "conduction_bottom_at": "A", "least_direct_gap_eV": 5.17, "least_direct_gap_at": "A", "band_gap_with_spin_orbit_eV": 4.92, "sizes_of_the_largest_moments_within_atomic_spheres_μB": {"Mn": 4.29}}, "structure": {"cell": {"a": 5.439, "c": 5.907}, "sites": [["Tl", "1a", 0, 0, 0], ["Mn", "1d", "1/3", "2/3", 0.5], ["Ga", "1f", "2/3", "1/3", 0.5], ["F", "6l", 0.395, 0.0305, 0.682]], "relaxed_in": "r²SCAN+U (U = 1.7 eV on Mn)", "starting_structure": "a calculated one from the Alexandria database"}, "ground_state": {"method": "r²SCAN+U", "program": "dft", "energy_above_hull_meV_per_atom": 22, "band_gap_eV": 3.94, "band_gap_with_spin_orbit_eV": 3.81, "magnetic_order": "ferromagnetic", "kind_of_order_is_decided_in_this_method": false}, "notes_on_the_results": {"notes": ["Both edges belong to the majority spin.", "The gap with spin–orbit coupling is HSE06's, less the 0.12 eV that the coupling takes from the gap in r²SCAN+U on this structure.", "The remaining notes are on the crystal's structure and ground state.", "The magnetic order is undecided, since the lowest states are too close to rank with confidence.", "The gap depends on the order: in r²SCAN+U and on the same k-points, another state, with opposed spins and no net moment, has a gap that is 0.18 eV wider."]}, "run_times": {"this_property": ["HSE06 single point with band energies (9 atoms, 4×4×4 k-mesh, bands at 1 k-point, spin-polarised): 23 s on 16 vCPUs (Intel Xeon)."]}}